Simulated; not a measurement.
{"material": "amorphous SiO₂/largely crystalline HfO₂ with an oxide layer of 50% Mo and 50% P", "family": "dipole layers between amorphous silica and largely crystalline hafnia", "design": {"dopant": "Mo", "codopant": "P", "share": 50}, "added_cations_1e14_per_cm2": {"Mo": 3.63, "P": 3.63}, "method": "Learned potentials made this structure. NEP89 quenched the two films, and PET-MAD relaxed them, and then, with every mass set to 25 u, melted the middle of the stack at 5000 K, held it at 3200 K for 4.5 ps, cooled it to 1400 K in 9 ps and then to 100 K, and relaxed it. r²SCAN at 500 eV (PAW, Γ point, dipole correction) then relaxed it for up to 12 steps, towards 0.12 eV/Å. Atoms tagged 0 stayed where the potentials put them, and those tagged 2 moved as one body. The undoped stacks' and crystalline oxides' values were calculated beforehand in the DFT code, with the same PAW files. A threshold shift is the vacuum step of a blank, which is the same stack with a layer of HfO₂, less this stack's. In trials with P alone, no chain of bonds joined the silica to the hafnia in 3 of 16 cells. The shift of such a cell is that of two separate faces with the oxide between them, and not of a bonded gate stack.", "check_against_measurements": "This method missed its check: for six elements, differences between mean shifts were 0.32 V off, where 0.25 was allowed and predicting no change gives 0.44. That supports a large change's direction, and not its size. The other quantities are unchecked. No measured shift was compared for Mo. No measured shift was compared for P.", "limits": "There is no silicon channel, gate metal or fixed charge, and the layer was put at the interface by hand. The potentials have no explicit long-range electrostatics. PET-MAD's energies favour large dipoles more than r²SCAN's do, so it probably exaggerates differences between layers. The slab's free faces can set its gap. The melt's height is fixed by an assumed volume for each oxide, which the added thickness mostly repeats.", "note": "This is one small glass. Its step scatters from glass to glass by 0.6 to 1.2 V, depending on the layer, so only the mean of many is a prediction. A state's shares are as the DFT code divides it among the atoms, and another division would give other shares.", "zero_of_the_shifts": "The blank only adds HfO₂ to HfO₂, which should shift nothing, yet its vacuum step lies 0.26 ± 0.05 V from that of the stack with no layer, for an unknown cause. So the zero of these shifts is unsure by about that much, and those from the blank were mostly more negative than the measured ones.", "threshold_shift_of_all_cells_V": {"mean": -0.335, "standard_error": 0.084, "cells": 124, "mean_from_the_stack_with_no_layer": -0.061}, "r2SCAN": {"vacuum_step_hafnia_less_silica_eV": -1.547, "slab_gap_eV": 2.057, "highest_filled_state_shares": {"O": 0.93, "Si": 0.01, "Hf": 0.0, "Mo": 0.0, "P": 0.05}, "lowest_empty_state_shares": {"O": 0.4, "Si": 0.01, "Hf": 0.01, "Mo": 0.58, "P": 0.01}, "threshold_shift_V": 0.271, "largest_force_left_eV_per_angstrom": 0.119, "dopants": {"Mo": {"effective_coordination_number": 4.14, "oxygen_bond_angstrom": 1.811, "share_of_its_oxygens_on_Si": 0.32, "share_of_its_oxygens_on_Hf": 0.21}, "P": {"effective_coordination_number": 3.91, "oxygen_bond_angstrom": 1.537, "share_of_its_oxygens_on_Si": 0.2, "share_of_its_oxygens_on_Hf": 0.27}}, "Si_O_Si_bridges": 43, "oxygens_on_one_Si": 10, "O_O_bonds": 0}, "structure_from_the_learned_potentials": {"cell_angstrom": [10.5, 10.5, 31.0], "elements": "O O O O O O Si O Si Si Si O O O O O Si Si Si O O O O O O Si Si Si O O O Si O O O O Si O O O O Si O O O O Si Si O O Si Si O O Si O O O O O Si Si Si Si O O O Si O O O Si O O Hf O O Hf Hf Hf O O O Hf O O O O Hf O O O Hf O O Hf O O O O Hf O Hf O O Hf O O O O O O Hf Hf Hf O Hf Hf O O O Hf Hf O Hf O O O Hf O Hf O O O O O O O O Hf Hf O O Hf O Mo O P O O P O O Mo O O Mo O O O Mo P O O O O O P O O O O O O", "tags": "010001100100101110101101100111011110100001101111011100001100000110101010222211121121122122122121222111221222211122111111122211121211212121222211111111111111111111111111111111", "positions_angstrom": [[2.609, 7.785, 8.443], [3.356, 6.514, 11.651], [5.663, 5.964, 8.66], [4.306, 8.141, 6.494], [8.296, 1.01, 6.331], [7.673, 7.012, 9.97], [7.362, 0.854, 9.75], [8.242, 5.737, 7.655], [5.286, 4.387, 8.593], [8.221, 3.139, 11.501], [10.488, 8.053, 6.608], [6.395, 3.799, 7.584], [3.556, 0.867, 10.44], [2.153, 3.563, 5.874], [4.15, 2.917, 12.042], [1.076, 6.923, 10.504], [0.53, 3.518, 11.977], [8.825, 5.439, 6.168], [1.222, 8.022, 9.334], [3.838, 4.085, 7.931], [1.694, 2.366, 12.158], [1.231, 4.932, 12.372], [0.274, 1.742, 6.164], [8.066, 2.284, 10.122], [5.885, 7.574, 12.035], [6.728, 1.001, 6.661], [0.624, 3.317, 6.409], [2.555, 7.22, 14.315], [4.053, 8.992, 11.054], [8.669, 10.381, 10.267], [6.477, 1.127, 8.289], [4.655, 10.186, 10.114], [9.555, 2.948, 12.436], [6.116, 0.232, 10.568], [7.439, 0.868, 15.442], [6.797, 8.0, 7.679], [0.931, 3.044, 9.416], [1.538, 8.068, 6.09], [9.853, 0.628, 8.359], [2.889, 5.972, 6.419], [6.051, 10.086, 6.237], [1.731, 6.374, 11.867], [0.576, 1.549, 10.053], [4.785, 4.361, 5.515], [5.467, 3.716, 10.037], [2.502, 3.126, 9.834], [2.987, 2.24, 11.126], [10.235, 0.175, 9.815], [9.567, 6.902, 5.87], [0.116, 3.96, 10.44], [6.299, 8.51, 16.69], [4.288, 7.79, 12.109], [9.976, 4.324, 5.839], [4.895, 9.647, 8.559], [7.15, 6.618, 8.472], [6.222, 2.207, 5.677], [1.709, 2.967, 17.0], [1.408, 7.304, 13.174], [7.487, 4.775, 5.405], [0.604, 3.731, 7.963], [3.409, 4.463, 6.397], [5.507, 8.925, 7.24], [6.265, 3.812, 5.964], [5.536, 3.633, 11.671], [8.084, 4.721, 11.134], [0.049, 7.833, 8.26], [6.812, 2.796, 12.244], [2.859, 7.511, 6.859], [3.827, 8.025, 13.688], [9.984, 9.557, 6.259], [5.792, 5.129, 12.253], [9.77, 0.587, 6.752], [8.849, 3.621, 23.581], [1.856, 8.872, 23.587], [7.099, 10.286, 24.066], [3.599, 1.226, 25.595], [10.353, 5.07, 21.983], [5.396, 1.62, 21.549], [1.692, 4.536, 21.113], [5.351, 2.373, 25.169], [4.916, 0.678, 15.232], [1.79, 1.245, 19.069], [3.604, 8.917, 25.546], [1.978, 0.822, 21.098], [5.799, 9.78, 17.641], [1.852, 6.15, 23.778], [7.102, 6.476, 25.59], [0.827, 2.605, 21.482], [7.1, 5.035, 24.064], [1.851, 3.622, 23.583], [1.469, 6.505, 20.754], [5.354, 3.619, 23.582], [3.6, 10.285, 24.069], [6.733, 10.465, 22.052], [8.85, 8.87, 23.584], [5.186, 5.368, 21.005], [0.102, 6.476, 25.592], [5.349, 0.898, 23.78], [7.101, 1.227, 25.59], [1.105, 5.596, 16.583], [4.233, 6.125, 18.036], [3.497, 4.899, 19.63], [8.85, 2.373, 25.166], [3.602, 3.668, 25.54], [4.255, 7.516, 21.289], [1.853, 7.621, 25.17], [1.851, 0.9, 23.779], [0.1, 1.228, 25.593], [3.603, 6.474, 25.591], [3.508, 2.23, 20.683], [7.214, 7.554, 21.518], [3.497, 4.938, 22.042], [0.101, 10.287, 24.068], [3.601, 5.035, 24.064], [8.674, 6.11, 21.314], [5.385, 0.116, 19.946], [7.509, 3.267, 19.548], [3.186, 3.062, 18.712], [7.404, 2.246, 21.419], [9.312, 2.218, 19.79], [7.033, 5.066, 21.963], [5.352, 7.622, 25.166], [1.851, 2.373, 25.168], [0.1, 8.918, 25.544], [5.84, 8.825, 21.413], [3.77, 0.04, 22.002], [5.71, 6.231, 19.326], [8.851, 0.897, 23.778], [2.33, 7.954, 21.601], [5.349, 8.87, 23.581], [9.448, 1.999, 21.848], [8.512, 4.94, 19.796], [5.352, 6.147, 23.776], [3.509, 2.757, 15.058], [7.098, 8.919, 25.54], [5.602, 3.43, 20.22], [7.101, 3.67, 25.542], [7.475, 9.47, 19.431], [0.098, 3.669, 25.539], [0.101, 5.037, 24.065], [8.852, 7.622, 25.169], [8.852, 6.149, 23.778], [0.008, 0.307, 21.968], [0.246, 2.239, 18.399], [9.402, 7.728, 19.947], [2.208, 4.097, 15.618], [6.363, 9.146, 15.203], [6.476, 10.496, 18.842], [1.251, 3.819, 19.228], [5.892, 2.915, 15.722], [6.339, 0.113, 14.637], [0.966, 3.662, 14.588], [0.073, 7.709, 17.426], [9.174, 8.588, 18.451], [8.356, 3.719, 14.897], [8.306, 6.777, 12.837], [7.901, 2.692, 16.124], [2.914, 5.672, 14.743], [1.882, 7.856, 15.688], [7.011, 1.35, 18.474], [7.22, 6.306, 11.664], [1.384, 7.048, 16.95], [2.48, 7.19, 17.997], [9.496, 2.082, 16.785], [1.833, 9.407, 20.515], [0.829, 9.479, 9.999], [7.836, 8.184, 17.192], [4.646, 2.088, 15.893], [7.525, 3.748, 17.538], [6.375, 0.14, 13.192], [4.219, 1.839, 17.336], [5.279, 7.312, 16.766], [3.774, 4.451, 17.143], [9.862, 10.14, 18.45]]}, "structure_after_r2SCAN": {"cell_angstrom": [10.5, 10.5, 31.0], "elements": "O O O O O O Si O Si Si Si O O O O O Si Si Si O O O O O O Si Si Si O O O Si O O O O Si O O O O Si O O O O Si Si O O Si Si O O Si O O O O O Si Si Si Si O O O Si O O O Si O O Hf O O Hf Hf Hf O O O Hf O O O O Hf O O O Hf O O Hf O O O O Hf O Hf O O Hf O O O O O O Hf Hf Hf O Hf Hf O O O Hf Hf O Hf O O O Hf O Hf O O O O O O O O Hf Hf O O Hf O Mo O P O O P O O Mo O O Mo O O O Mo P O O O O O P O O O O O O", "tags": "010001100100101110101101100111011110100001101111011100001100000110101010222211121121122122122121222111221222211122111111122211121211212121222211111111111111111111111111111111", "positions_angstrom": [[2.609, 7.785, 8.443], [3.35, 6.618, 11.795], [5.663, 5.964, 8.66], [4.306, 8.141, 6.494], [8.296, 1.01, 6.331], [7.657, 7.064, 9.961], [7.36, 0.901, 9.767], [8.242, 5.737, 7.655], [5.286, 4.387, 8.593], [8.215, 3.23, 11.502], [10.488, 8.053, 6.608], [6.395, 3.799, 7.584], [3.565, 0.928, 10.446], [2.153, 3.563, 5.874], [4.15, 2.984, 12.06], [1.109, 7.02, 10.576], [0.533, 3.637, 11.982], [8.825, 5.439, 6.168], [1.223, 8.052, 9.338], [3.838, 4.085, 7.931], [1.692, 2.481, 12.162], [1.185, 5.051, 12.456], [0.274, 1.742, 6.164], [8.052, 2.337, 10.143], [5.88, 7.669, 12.086], [6.728, 1.001, 6.661], [0.624, 3.317, 6.409], [2.571, 7.532, 14.388], [4.043, 9.044, 11.024], [8.666, 10.438, 10.288], [6.477, 1.127, 8.289], [4.654, 10.237, 10.1], [9.559, 3.072, 12.439], [6.108, 0.282, 10.589], [7.697, 1.36, 15.562], [6.797, 8.0, 7.679], [0.933, 3.09, 9.43], [1.538, 8.068, 6.09], [9.853, 0.628, 8.359], [2.889, 5.972, 6.419], [6.051, 10.086, 6.237], [1.723, 6.493, 11.973], [0.534, 1.613, 10.072], [4.785, 4.361, 5.515], [5.46, 3.711, 10.033], [2.508, 3.158, 9.829], [2.994, 2.302, 11.137], [10.23, 0.218, 9.824], [9.567, 6.902, 5.87], [0.165, 4.066, 10.437], [6.504, 9.003, 16.962], [4.29, 7.919, 12.15], [9.976, 4.324, 5.839], [4.895, 9.647, 8.559], [7.15, 6.618, 8.472], [6.222, 2.207, 5.677], [1.973, 3.44, 17.321], [1.399, 7.441, 13.273], [7.487, 4.775, 5.405], [0.604, 3.731, 7.963], [3.409, 4.463, 6.397], [5.507, 8.925, 7.24], [6.265, 3.812, 5.964], [5.533, 3.697, 11.667], [8.068, 4.797, 11.101], [0.049, 7.833, 8.26], [6.818, 2.9, 12.26], [2.859, 7.511, 6.859], [3.807, 8.321, 13.683], [9.984, 9.557, 6.259], [5.772, 5.206, 12.21], [9.77, 0.587, 6.752], [9.029, 4.225, 23.865], [2.037, 9.476, 23.872], [7.28, 10.889, 24.35], [3.78, 1.83, 25.879], [10.54, 5.674, 22.259], [5.575, 2.202, 21.812], [1.879, 5.094, 21.388], [5.531, 2.977, 25.453], [5.181, 1.181, 15.571], [1.996, 1.754, 19.399], [3.785, 9.521, 25.83], [2.157, 1.383, 21.417], [5.992, 10.26, 17.924], [2.033, 6.754, 24.062], [7.282, 7.08, 25.874], [0.985, 3.187, 21.798], [7.281, 5.639, 24.349], [2.032, 4.226, 23.868], [1.667, 7.066, 20.997], [5.535, 4.223, 23.866], [3.781, 10.889, 24.354], [6.911, 11.046, 22.331], [9.031, 9.474, 23.868], [5.354, 5.938, 21.248], [0.283, 7.08, 25.877], [5.53, 1.502, 24.065], [7.282, 1.831, 25.875], [1.289, 6.027, 16.833], [4.396, 6.699, 18.286], [3.682, 5.492, 19.903], [9.031, 2.977, 25.45], [3.783, 4.272, 25.824], [4.457, 8.104, 21.593], [2.034, 8.225, 25.454], [2.032, 1.504, 24.064], [0.281, 1.832, 25.877], [3.784, 7.078, 25.875], [3.67, 2.854, 21.016], [7.449, 8.159, 21.83], [3.672, 5.568, 22.326], [0.282, 10.891, 24.353], [3.782, 5.639, 24.348], [8.841, 6.662, 21.587], [5.598, 0.706, 20.189], [7.712, 3.794, 19.744], [3.419, 3.636, 19.014], [7.574, 2.823, 21.651], [9.522, 2.78, 20.044], [7.183, 5.662, 22.247], [5.532, 8.226, 25.45], [2.032, 2.977, 25.452], [0.281, 9.522, 25.828], [6.055, 9.391, 21.677], [3.976, 0.673, 22.288], [5.849, 6.901, 19.616], [9.032, 1.501, 24.062], [2.522, 8.464, 21.928], [5.53, 9.474, 23.866], [9.614, 2.567, 22.111], [8.632, 5.485, 20.078], [5.532, 6.751, 24.06], [3.81, 3.255, 15.38], [7.279, 9.522, 25.825], [5.786, 3.991, 20.384], [7.282, 4.273, 25.826], [7.678, 10.001, 19.703], [0.279, 4.273, 25.824], [0.282, 5.641, 24.35], [9.032, 8.226, 25.453], [9.033, 6.753, 24.062], [0.177, 0.882, 22.247], [0.487, 2.727, 18.67], [9.593, 8.211, 20.194], [2.433, 4.528, 15.88], [6.599, 9.638, 15.481], [6.684, 11.017, 19.094], [1.472, 4.332, 19.528], [6.195, 3.4, 16.08], [6.538, 0.584, 14.87], [1.216, 4.007, 14.874], [0.228, 8.174, 17.608], [9.384, 9.08, 18.703], [8.696, 4.088, 15.093], [8.295, 6.818, 12.844], [8.228, 3.106, 16.352], [3.06, 6.061, 14.922], [1.91, 8.233, 15.74], [7.254, 1.838, 18.662], [7.2, 6.385, 11.664], [1.52, 7.511, 17.087], [2.656, 7.762, 18.071], [9.797, 2.447, 17.011], [2.033, 9.951, 20.894], [0.835, 9.527, 9.971], [8.032, 8.671, 17.474], [4.934, 2.594, 16.232], [7.944, 4.225, 17.749], [6.442, 0.535, 13.428], [4.474, 2.371, 17.666], [5.484, 7.804, 17.0], [3.997, 4.997, 17.428], [10.092, 10.621, 18.734]]}, "run_times": ["melt and quench of 2 cells with the learned potential PET-MAD, 64 runs (174 atoms): 2,265 to 5,448 s each on 4 vCPUs (AMD EPYC, Intel Xeon).", "r²SCAN relaxation, 127 runs (174 atoms): 117 to 1,138 s each on 16 vCPUs (AMD EPYC, Intel Xeon).", "HSE06 single point, 4 runs (174 atoms): 547 to 857 s each on 16 vCPUs (AMD EPYC)."]}